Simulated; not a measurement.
{"formula": "Dy", "space_group": "P6_3/mmc", "property": "magnetic moments under pressure", "method": {"name": "r²SCAN, from cells of slightly less and more volume with the shape and atoms relaxed, at 0 K", "program": "our DFT code", "known_error": "In our tests of r²SCAN on three strongly magnetic metals, the net moment's fall with pressure was within 12% of the measured one in two of them, but three times too small in YFe₂, and in 29 crystals whose d ln m/d ln V was 1 or more, another meta-GGA found no magnetic order in half, and typically differed by a factor of two in the rest; none of those tests used our PAW files with 4f in the core."}, "notes": ["The remaining notes are on the crystal's structure and ground state.", "Dy is calculated as trivalent, with its 4f electrons held in the core, so their moment and levels are left out. Its PAW file is pslibrary's, regenerated with an added f projector that was set by agreement with VASP."], "caution": "The crystal's structure or ground state is in some doubt; see the notes after the results.", "values": {"log_moment_slope_with_log_volume": 0.54, "hydrostatic_bulk_modulus_GPa": 41.6}, "measured": ["The measured bulk modulus is 40.5 GPa (quoted by Wikipedia).", "Crystals usually soften as they warm, so a modulus that is measured at room temperature tends to lie below the true one at 0 K.", "Measured: bulk modulus 40.5 GPa (α, 298 K).", "Measured: bulk modulus 38.4 GPa (298 K, isothermal)."], "structure": {"cell": {"a": 3.601, "c": 5.751}, "sites": [["Dy", "2c", "1/3", "2/3", 0.25]], "relaxed_in": "r²SCAN", "starting_structure": "a measured one from the Crystallography Open Database"}, "ground_state": {"method": "r²SCAN", "program": "our DFT code", "energy_above_hull_meV_per_atom": 0, "magnetic_order_without_4f_moments": "ferromagnetic", "kind_of_order_is_decided_in_this_method": false}, "notes_on_the_results": {"notes": ["With 2% less and more volume (steps of 0.02 in ln V), and the shape and atoms relaxed, in the same magnetic order, the pressure changes by +0.86 and −0.81 GPa, which is a bulk modulus of 41.6 GPa. Each 1% of volume changes a by 0.32% and c by 0.36%.", "The integral of the spin density's size, which is 0.62 μB per atom, changes by −1.18% when squeezed and by +0.99% when stretched, so d ln m/d ln V is 0.54. The net moment changes by −0.006 and +0.005 μB per formula unit.", "The remaining notes are on the crystal's structure and ground state.", "The magnetic order is undecided, since the lowest states are too close to rank with confidence. DFT often gives a metal weak moments, outside its 4f shells, that the real one lacks, so this one's may not be real."]}, "run_times": {"this_property": ["Our DFT code, r²SCAN relaxation in a fixed cell, 5 runs (2 atoms, 3,888 k-points, spin-polarised, 1 step): 11 to 17 s each on 16 vCPUs (AMD EPYC), summing to 69 s."]}}